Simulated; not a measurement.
{"formula": "NaCaRh4Ge4", "space_group": "P4/mmm", "property": "orbital make-up of the electronic states", "method": {"name": "r²SCAN, with Löwdin's projections of the states", "program": "our DFT code", "known_error": "In our tests on 61 crystals, our DFT code and VASP agreed within 0.05 eV on a centre and 1 point on a share nine times in ten, but another choice of orbitals often changes a share by 10 to 60% of itself, and typically moves a centre by 0.1 eV, or by 0.3 for an early metal's d and 0.7 for a metal's p."}, "notes": ["Our DFT code projects the states on free atoms' orbitals, made orthogonal by Löwdin's method, and our own script averages over energy, so counts and shares are approximate.", "A shell's centre is the mean energy of the middle 80% of its filled states, over all its element's atoms, and its marks are the means around their 10% and 90% points. Its count includes its share of the bonds, so a formally empty shell has one too.", "Energies are from the Fermi level, and states are counted down to −12 eV, or −17 for Ge 4s and Ge 4p. A shell may have gaps between its marks, so its centre is a mean and needn't be a level. Weight in a distant band can pull a mark far out, and the centre too.", "Densities of states are of both spins, and are converged to about 5%, except beside narrow peaks and in dips. Those at the Fermi level are averaged over about 0.1 eV, so beside a steep edge they take in its tail.", "The rest of the states lies in shells that aren't named, such as most elements' outer s, or in no orbital, as between the atoms. Most metals' empty p shells aren't projected on, so their neighbours' counts and shares take in part of that weight.", "The empty d shell of Ca is projected on for the shares, and not for the counts.", "The d shell of Ca is wide enough to take in part of the neighbours' states, so its weight at the Fermi level can be too high."], "values": {"filled_shells": {"Rh 4d": {"electrons_per_atom": 8.4, "centre_eV": -2.87, "lower_mark_eV": -4.9, "upper_mark_eV": -1.3}, "Ge 4s": {"electrons_per_atom": 1.5, "centre_eV": -9.15, "lower_mark_eV": -10.6, "upper_mark_eV": -3.7}, "Ge 4p": {"electrons_per_atom": 2.9, "centre_eV": -3.59, "lower_mark_eV": -5.9, "upper_mark_eV": -1.0}}, "states_at_the_fermi_level_per_eV_per_atom": 0.31, "mean_states_per_eV_per_atom_in_ranges_from_the_fermi_level": {"−1.5 to 0 eV": 0.41, "−0.3 to 0 eV": 0.34, "0 to 0.3 eV": 0.28, "0 to 1.5 eV": 0.42}, "shares_at_the_fermi_level_percent": {"Rh 4d": 42, "Ge 4p": 35, "Ca 3d": 8, "Ge 4s": 6, "the rest": 9}, "states_at_the_fermi_level_per_eV_per_atom_of_its_element": {"Ca 3d": 0.24, "Rh 4d": 0.32, "Ge 4s": 0.049, "Ge 4p": 0.27}}, "structure": {"cell": {"a": 4.133, "c": 10.393}, "sites": [["Na", "1a", 0, 0, 0], ["Ca", "1d", 0.5, 0.5, 0.5], ["Rh", "4i", 0, 0.5, 0.2511], ["Ge", "2g", 0, 0, 0.3728], ["Ge", "2h", 0.5, 0.5, 0.1267]], "relaxed_in": "r²SCAN", "starting_structure": "a calculated one, made by putting other elements into a structure from the Materials Project or the Crystallography Open Database and relaxing it with the learned potential PET-OMat"}, "ground_state": {"method": "r²SCAN", "program": "our DFT code", "energy_above_hull_meV_per_atom": 3, "magnetic_order": "none"}, "notes_on_the_results": {"notes": ["Within 1.5 eV of the Fermi level the density of states, per eV and atom and averaged over about 0.1 eV, is highest (1.09) at the lower end of that range. Within 1.5 eV of the Fermi level it is lowest (0.24) at −1.00 eV."]}, "run_times": {"this_property": ["Our DFT code, r²SCAN single point with density of states, 2 runs (10 atoms, 324 k-points, 1,792-point k-mesh for the density of states): 20 to 22 s each on 16 vCPUs (Intel Xeon).", "Of these, the runs added for the analysis of the shells (methods run: r²SCAN) used 5.3 vCPU-minutes.", "Of these, the runs added for the analysis of the Fermi level (methods run: r²SCAN) used 5.9 vCPU-minutes.", "A calculation may also rest on runs that weren't added for it."]}}